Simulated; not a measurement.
{"formula": "BaIrP", "space_group": "P2_13", "property": "orbital make-up of the electronic states", "method": {"name": "r²SCAN, with Löwdin's projections of the states", "program": "our DFT code", "known_error": "In our tests on 61 crystals, our DFT code and VASP agreed within 0.05 eV on a centre and 1 point on a share nine times in ten, but another choice of orbitals often changes a share by 10 to 60% of itself, and typically moves a centre by 0.1 eV, or by 0.3 for an early metal's d and 0.7 for a metal's p."}, "notes": ["Our DFT code projects the states on free atoms' orbitals, made orthogonal by Löwdin's method, and our own script averages over energy, so counts and shares are approximate.", "A shell's centre is the mean energy of the middle 80% of its filled states, over all its element's atoms, and its marks are the means around their 10% and 90% points. Its count includes its share of the bonds, so a formally empty shell has one too.", "Energies are from the Fermi level, and states are counted down to −12 eV, or −17 for Ba 5p and P 3p. A shell may have gaps between its marks, so its centre is a mean and needn't be a level. Weight in a distant band can pull a mark far out, and the centre too.", "Densities of states are of both spins, and are converged to about 5%, except beside narrow peaks and in dips. Those at the Fermi level are averaged over about 0.1 eV, so beside a steep edge they take in its tail.", "The rest of the states lies in shells that aren't named, such as most elements' outer s, or in no orbital, as between the atoms. Most metals' empty p shells aren't projected on, so their neighbours' counts and shares take in part of that weight.", "The empty d shell of Ba is projected on for the shares, and not for the counts.", "The d shell of Ba is wide enough to take in part of the neighbours' states, so its weight at the Fermi level can be too high.", "These states are calculated without spin–orbit coupling, which would split Ba 5p and Ir 5d.", "The remaining notes are on the crystal's structure and ground state.", "A real form can lie above another if it is made at high pressure or temperature. DFT can also misrank two forms, as r²SCAN puts rutile above anatase, and hcp Co above bcc."], "caution": "The crystal's structure or ground state is in some doubt; see the notes after the results.", "structure": {"cell": {"a": 6.502}, "sites": [["Ba", "4a", 0.1203, 0.1203, 0.1203], ["Ir", "4a", 0.8475, 0.8475, 0.8475], ["P", "4a", 0.4031, 0.4031, 0.4031]], "relaxed_in": "r²SCAN", "starting_structure": "a calculated one from the Materials Project"}, "values": {"filled_shells": {"Ba 5p": {"electrons_per_atom": 6.0, "centre_eV": -13.33, "lower_mark_eV": -13.9, "upper_mark_eV": -12.2}, "Ir 5d": {"electrons_per_atom": 8.3, "centre_eV": -2.56, "lower_mark_eV": -5.0, "upper_mark_eV": -1.0}, "P 3p": {"electrons_per_atom": 3.9, "centre_eV": -3.92, "lower_mark_eV": -5.7, "upper_mark_eV": -0.9}}, "states_at_the_fermi_level_per_eV_per_atom": 0.28, "mean_states_per_eV_per_atom_in_ranges_from_the_fermi_level": {"−1.5 to 0 eV": 0.6, "−0.3 to 0 eV": 0.34, "0 to 0.3 eV": 0.2, "0 to 1.5 eV": 0.28}, "shares_at_the_fermi_level_percent": {"Ir 5d": 39, "P 3p": 28, "Ba 5d": 23, "the rest": 11}, "states_at_the_fermi_level_per_eV_per_atom_of_its_element": {"Ba 5d": 0.19, "Ir 5d": 0.33, "P 3p": 0.24}}, "ground_state": {"method": "r²SCAN", "program": "our DFT code", "energy_above_hull_meV_per_atom": 19, "magnetic_order": "none"}, "notes_on_the_results": {"notes": ["Within 1.5 eV of the Fermi level the density of states, per eV and atom and averaged over about 0.1 eV, is highest (1.15) at the lower end of that range. Within 1.5 eV of the Fermi level it is lowest (0.14) at +0.40 eV.", "The remaining notes are on the crystal's structure and ground state.", "The crystal lies 19 meV per atom above another structure of this formula, one built by analogy with a form of BaPdP, in space group Cmce."]}, "run_times": {"this_property": ["Our DFT code, r²SCAN single point with density of states, 2 runs (12 atoms, 6×6×6 k-mesh, 10×10×10 k-mesh for the density of states): 17 to 31 s each on 16 vCPUs (AMD EPYC).", "Of these, the runs added for the analysis of the shells used 4.5 vCPU-minutes.", "Of these, the runs added for the analysis of the Fermi level used 8.3 vCPU-minutes."]}}